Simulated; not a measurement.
{"formula": "C26H36N2O4", "space_group": "P-1", "property": "electric field gradients and quadrupole couplings", "method": {"name": "r²SCAN+rVV10", "program": "dft", "known_error": "In our tests on 74 crystals, 83 quadrupole couplings of various elements lay typically 10% from the measured ones, and within 25% four times in five, though small ones can be far off."}, "notes": ["The gradients are for atoms at rest. Vzz is the tensor's principal value of largest size. A coupling is the size of eQVzz/h, for the isotope's tabulated quadrupole moment Q (Stone, IAEA, INDC(NDS)-0833, 2021). A site's number counts its element's sites in the structure's order.", "Our tests had no ²H, and no ¹⁴N in a molecule. Where water or a CH₃, NH₃ or NH₄ group turns, a measured coupling is an average, and can be far smaller.", "The remaining notes are on the crystal's structure and ground state.", "In a crystal of molecules, the gap in r²SCAN+rVV10 was typically 35 to 45% narrower than by G₀W₀ in our tests."], "values": {"sites": {"C1": {"Vzz_1e21_V_per_m2": 2.57, "asymmetry": 0.16}, "C2": {"Vzz_1e21_V_per_m2": -2.86, "asymmetry": 0.02}, "C3": {"Vzz_1e21_V_per_m2": -2.91, "asymmetry": 0.51}, "C4": {"Vzz_1e21_V_per_m2": 4.46, "asymmetry": 0.08}, "C5": {"Vzz_1e21_V_per_m2": 3.53, "asymmetry": 0.16}, "C6": {"Vzz_1e21_V_per_m2": 1.52, "asymmetry": 0.62}, "C7": {"Vzz_1e21_V_per_m2": 0.43, "asymmetry": 0.64}, "C8": {"Vzz_1e21_V_per_m2": -0.48, "asymmetry": 0.57}, "C9": {"Vzz_1e21_V_per_m2": 2.21, "asymmetry": 0.25}, "C10": {"Vzz_1e21_V_per_m2": 0.65, "asymmetry": 0.63}, "C11": {"Vzz_1e21_V_per_m2": 2.57, "asymmetry": 0.32}, "C12": {"Vzz_1e21_V_per_m2": 2.67, "asymmetry": 0.23}, "C13": {"Vzz_1e21_V_per_m2": -0.38, "asymmetry": 0.31}, "H1": {"Vzz_1e21_V_per_m2": 2.59, "asymmetry": 0.06, "isotope": "2H", "quadrupole_coupling_size_MHz": 0.179, "highest_NQR_line_MHz": 0.137}, "H2": {"Vzz_1e21_V_per_m2": 2.65, "asymmetry": 0.05, "isotope": "2H", "quadrupole_coupling_size_MHz": 0.183, "highest_NQR_line_MHz": 0.14}, "H3": {"Vzz_1e21_V_per_m2": 2.6, "asymmetry": 0.07, "isotope": "2H", "quadrupole_coupling_size_MHz": 0.18, "highest_NQR_line_MHz": 0.138}, "H4": {"Vzz_1e21_V_per_m2": 2.64, "asymmetry": 0.05, "isotope": "2H", "quadrupole_coupling_size_MHz": 0.183, "highest_NQR_line_MHz": 0.139}, "H5": {"Vzz_1e21_V_per_m2": 1.83, "asymmetry": 0.31, "isotope": "2H", "quadrupole_coupling_size_MHz": 0.126, "highest_NQR_line_MHz": 0.105}, "H6": {"Vzz_1e21_V_per_m2": 2.72, "asymmetry": 0.03, "isotope": "2H", "quadrupole_coupling_size_MHz": 0.188, "highest_NQR_line_MHz": 0.142}, "H7": {"Vzz_1e21_V_per_m2": 2.71, "asymmetry": 0.02, "isotope": "2H", "quadrupole_coupling_size_MHz": 0.187, "highest_NQR_line_MHz": 0.142}, "H8": {"Vzz_1e21_V_per_m2": 2.68, "asymmetry": 0.03, "isotope": "2H", "quadrupole_coupling_size_MHz": 0.185, "highest_NQR_line_MHz": 0.14}, "H9": {"Vzz_1e21_V_per_m2": 2.94, "asymmetry": 0.08, "isotope": "2H", "quadrupole_coupling_size_MHz": 0.203, "highest_NQR_line_MHz": 0.157}, "H10": {"Vzz_1e21_V_per_m2": 2.87, "asymmetry": 0.03, "isotope": "2H", "quadrupole_coupling_size_MHz": 0.198, "highest_NQR_line_MHz": 0.151}, "H11": {"Vzz_1e21_V_per_m2": 2.6, "asymmetry": 0.06, "isotope": "2H", "quadrupole_coupling_size_MHz": 0.179, "highest_NQR_line_MHz": 0.137}, "H12": {"Vzz_1e21_V_per_m2": 2.7, "asymmetry": 0.02, "isotope": "2H", "quadrupole_coupling_size_MHz": 0.187, "highest_NQR_line_MHz": 0.141}, "H13": {"Vzz_1e21_V_per_m2": 2.78, "asymmetry": 0.03, "isotope": "2H", "quadrupole_coupling_size_MHz": 0.192, "highest_NQR_line_MHz": 0.145}, "H14": {"Vzz_1e21_V_per_m2": 2.82, "asymmetry": 0.03, "isotope": "2H", "quadrupole_coupling_size_MHz": 0.195, "highest_NQR_line_MHz": 0.148}, "H15": {"Vzz_1e21_V_per_m2": 2.71, "asymmetry": 0.02, "isotope": "2H", "quadrupole_coupling_size_MHz": 0.187, "highest_NQR_line_MHz": 0.142}, "H16": {"Vzz_1e21_V_per_m2": 2.81, "asymmetry": 0.06, "isotope": "2H", "quadrupole_coupling_size_MHz": 0.194, "highest_NQR_line_MHz": 0.148}, "H17": {"Vzz_1e21_V_per_m2": 2.68, "asymmetry": 0.02, "isotope": "2H", "quadrupole_coupling_size_MHz": 0.185, "highest_NQR_line_MHz": 0.14}, "H18": {"Vzz_1e21_V_per_m2": 2.93, "asymmetry": 0.06, "isotope": "2H", "quadrupole_coupling_size_MHz": 0.202, "highest_NQR_line_MHz": 0.155}, "O1": {"Vzz_1e21_V_per_m2": 17.2, "asymmetry": 0.7, "isotope": "17O", "quadrupole_coupling_size_MHz": 10.6, "highest_NQR_line_MHz": 2.95}, "O2": {"Vzz_1e21_V_per_m2": 13.3, "asymmetry": 0.33, "isotope": "17O", "quadrupole_coupling_size_MHz": 8.26, "highest_NQR_line_MHz": 2.43}, "N": {"Vzz_1e21_V_per_m2": -7.24, "asymmetry": 0.03, "Vzz_axis": "at 54° to its shortest bond (to C)", "isotope": "14N", "quadrupole_coupling_size_MHz": 3.58, "highest_NQR_line_MHz": 2.71}}}, "structure": {"cell": {"a": 6.806, "b": 6.771, "c": 12.385, "alpha": 91.41, "beta": 99.03, "gamma": 100.24}, "sites": [["C", "2i", -0.0122, 0.3181, 0.3883], ["C", "2i", 0.0663, 0.1616, 0.7923], ["C", "2i", 0.089, 0.9884, 0.8504], ["C", "2i", 0.0758, 0.2957, 0.0674], ["C", "2i", 0.2094, 0.4474, 0.691], ["C", "2i", 0.2333, 0.2713, 0.7519], ["C", "2i", 0.208, 0.2941, 0.4015], ["C", "2i", 0.2522, 0.1082, 0.46], ["C", "2i", 0.2767, 0.9305, 0.8695], ["C", "2i", 0.2893, 0.3824, 0.0529], ["C", "2i", 0.4204, 0.2071, 0.7706], ["C", "2i", 0.4426, 0.0397, 0.8293], ["C", "2i", 0.4756, 0.0944, 0.4731], ["H", "2i", 0.0274, 0.7303, 0.011], ["H", "2i", 0.0597, 0.6695, 0.5315], ["H", "2i", 0.0181, 0.3952, 0.1211], ["H", "2i", 0.1102, 0.8148, 0.6559], ["H", "2i", 0.0951, 0.6578, 0.2685], ["H", "2i", 0.1621, 0.9737, 0.4136], ["H", "2i", 0.2051, 0.1087, 0.5406], ["H", "2i", 0.2508, 0.2889, 0.3198], ["H", "2i", 0.2961, 0.8, 0.9159], ["H", "2i", 0.2957, 0.5307, 0.0198], ["H", "2i", 0.3434, 0.5294, 0.6616], ["H", "2i", 0.3024, 0.4292, 0.4459], ["H", "2i", 0.3443, 0.2857, -0.0027], ["H", "2i", 0.3904, 0.4, 0.1316], ["H", "2i", 0.4341, 0.7733, 0.478], ["H", "2i", 0.4117, 1.0067, 0.1555], ["H", "2i", 0.4773, 0.9004, 0.6077], ["H", "2i", 0.4526, 0.709, 0.2615], ["O", "2i", 0.0823, 0.108, 0.1174], ["O", "2i", 0.1144, 0.7829, 0.2232], ["N", "2i", 0.0376, 0.5043, 0.6722]], "relaxed_in": "r²SCAN+rVV10", "starting_structure": "a measured one from the Crystallography Open Database"}, "ground_state": {"method": "r²SCAN+rVV10", "program": "dft", "energy_above_hull_meV_per_atom": 149, "magnetic_order": "none"}, "notes_on_the_results": {"notes": ["By Löwdin's projections, N's p orbital along the axis of Vzz holds 1.52 electrons, and the two across it 1.20 each on average. These counts move charge from anions to cations, so they compare only between sites with like neighbours, and to about 0.03 electron. In our tests such counts followed large changes of a gradient, but not always those of about 10%.", "The remaining notes are on the crystal's structure and ground state.", "Its volume ends 7% smaller than in the measured structure from which it began. The calculation leaves out thermal and zero-point expansion."]}, "run_times": {"this_property": ["r²SCAN+rVV10 single point with electric field gradients (68 atoms, 80 k-points): 27 s on 16 vCPUs (AMD EPYC).", "r²SCAN+rVV10 single point (68 atoms, 80 k-points): 38 s on 16 vCPUs (AMD EPYC).", "Together these used 17 vCPU-minutes."]}}